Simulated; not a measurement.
{"formula": "Lu2RuRh", "space_group": "Fm-3m", "property": "plasma frequency and Fermi velocity", "method": {"name": "r²SCAN", "program": "The DFT code and BoltzTraP2 26.3.1", "known_error": "In our tests on 28 metals, its plasma frequencies missed the measured ones by 13% in the median and were mostly too high, most of all in the magnets Fe and FeSn, at 1.7 and 2.6 times the measured."}, "notes": ["BoltzTraP2 interpolated the bands from 104 irreducible k-points. The sums over the Fermi surface are at 300 K, without spin–orbit coupling. The plasma frequency is Drude's, unscreened. All electrons are taken to have one mean free path λ, which isn't calculated. Correlations that make electrons heavier are left out."], "values": {"plasma_frequency_eV": 6.3, "rms_fermi_velocity_1e5_m_per_s": 7.97, "resistivity_times_mean_free_path_1e-16_ohm_m2": 10.1}, "structure": {"cell": {"a": 6.639}, "sites": [["Lu", "8c", 0.25, 0.25, 0.25], ["Ru", "4a", 0, 0, 0], ["Rh", "4b", 0.5, 0.5, 0.5]], "relaxed_in": "r²SCAN", "starting_structure": "a calculated one from the Materials Project"}, "ground_state": {"method": "r²SCAN", "program": "dft", "energy_above_hull_meV_per_atom": 0, "magnetic_order": "none"}, "notes_on_the_results": {"notes": ["On their own k-mesh, these sums have 0.44 states per eV and atom at the Fermi level."]}, "run_times": {"this_property": ["r²SCAN single point with band energies, 3 runs (4 atoms, 9×9×9 k-mesh): from 6 s (bands at 45 k-points) to 16 s (bands at 320 k-points) on 4 vCPUs (Intel Xeon), summing to 30 s.", "BoltzTraP2, band interpolation and Boltzmann transport, 2 runs (4 atoms, 5 bands): 14 s (45 irreducible k-points) and 16 s (104 irreducible k-points) on 4 vCPUs (AMD EPYC).", "Together these used 4.0 vCPU-minutes."]}}